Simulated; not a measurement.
{"formula": "CoRuRh6", "space_group": "P4/mmm", "property": "Bader charges", "method": {"name": "r²SCAN, with Bader's analysis of the density", "program": "our DFT code", "known_error": "In our tests on over 100 crystals, our DFT code's and VASP's mean charges of an element differed by 0.01 e in the median, and by about 0.3 e at most, in perchlorates, where our DFT code's match a calculation with all the electrons."}, "notes": ["A Bader charge is not an oxidation state: in a salt it's usually smaller, and in an alloy it also counts how the atoms share the space.", "Our own script averages the atoms' charges, and gives any maximum of the density on a bond between two like atoms of a non-metal or metalloid to those atoms.", "Electrons between the atoms, as in an electride, count as an atom's unless the density has a maximum there.", "The remaining notes are on the crystal's structure and ground state.", "r²SCAN puts the magnetic metals Cr, Fe and Co too low in energy beside many of their compounds, so one that has been made can seem unstable, most of all where that element is among its competing phases.", "A non-collinear magnetic order, of which none was calculated, may be lower.", "r²SCAN can give a metal moments that are too large, or that the real one lacks, and can choose the wrong order."], "structure": {"cell": {"a": 5.35, "c": 3.757}, "sites": [["Co", "1a", 0, 0, 0], ["Ru", "1c", 0.5, 0.5, 0], ["Rh", "2f", 0, 0.5, 0], ["Rh", "4k", 0.2498, 0.2498, 0.5]], "relaxed_in": "r²SCAN", "starting_structure": "a calculated one from the Alexandria database"}, "values": {"mean_charges_e": {"Co": 0.48, "Ru": 0.24, "Rh": -0.12}, "mean_basin_volumes_Å3": {"Co": 10.3, "Ru": 13.3, "Rh": 14.0}}, "ground_state": {"method": "r²SCAN", "program": "our DFT code", "energy_above_hull_meV_per_atom": 27, "magnetic_order": "antiferromagnetic"}, "run_times": {"this_property": ["Our DFT code, r²SCAN single point with Bader charges (16 atoms, 512 k-points, spin-polarised): 46 s on 16 vCPUs (AMD EPYC)."]}}